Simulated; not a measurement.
{"formula": "AuV2S4", "space_group": "Imm2", "property": "band gap", "method": {"name": "HSE06, without phonons or spin–orbit coupling, but for the values that name the coupling", "program": "dft", "known_error": "In our tests on 44 magnetic insulators of 3d metals, HSE06 missed the measured gap, mostly an edge of absorption, by 0.7 eV on average, and was usually too wide."}, "notes": ["Whether the gap is direct is judged in the zone of the magnetic cell, which is 4 times as large as the crystal's primitive cell and folds its bands.", "HSE06 can open a false gap in a magnetic chalcogenide, pnictide or intermetallic compound of V, Cr, Fe, Co or Ni that is really a metal, or make a real gap far too wide: in one of our tests three times the measured one.", "That is with the moments along c, and is only an estimate, since a magnet's band edges may be other states in the two methods.", "The remaining notes are on the crystal's structure and ground state.", "r²SCAN can choose the wrong magnetic order, or give one to a crystal that really has none."], "caution": "The crystal's structure or ground state is in some doubt; see the notes after the results.", "structure": {"cell": {"a": 3.229, "b": 14.921, "c": 5.631}, "sites": [["Au", "2a", 0, 0, 0], ["V", "4d", 0, 0.2499, 0.3329], ["S", "4d", 0, 0.1535, 1.0008], ["S", "4d", 0, 0.3463, 1.0007]], "relaxed_in": "r²SCAN", "starting_structure": "a calculated one, made by putting other elements into a structure from the Materials Project or the Crystallography Open Database and relaxing it with the learned potential PET-OMat"}, "values": {"band_gap_eV": 0.83, "gap_type": "indirect", "least_direct_gap_eV": 1.21, "band_gap_with_spin_orbit_eV": 0.81}, "ground_state": {"method": "r²SCAN", "program": "dft", "energy_above_hull_meV_per_atom": 27, "band_gap_eV": 0.29, "band_gap_with_spin_orbit_eV": 0.27, "magnetic_order": "antiferromagnetic"}, "notes_on_the_results": {"notes": ["The gap with spin–orbit coupling is HSE06's, less the 0.02 eV that the coupling takes from the gap in r²SCAN on this structure.", "The coupling changes the ground state's gap, and its direct gaps on average, by so little that the bands are taken not to be inverted by it.", "The remaining notes are on the crystal's structure and ground state.", "In its magnetic order, a distortion shifts atoms by up to 0.02 Å, which is averaged out in the structure that is given.", "The ground state's band edges weren't searched for again with spin–orbit coupling, so its gap with that may be too wide.", "Calculated moments can open a gap as narrow as this crystal's in one that is really a metal, as r²SCAN's do in TaSe₂, though a real gap may also be wider."]}, "run_times": {"this_property": ["HSE06 single point with band energies (28 atoms, 24 k-points, bands at 10 k-points, spin-polarised): 3.6 min on 32 vCPUs (AMD EPYC).", "PBEsol+U single point, 4 runs (28 atoms, 6 k-points, spin-polarised): 28 to 53 s each on 4 vCPUs (AMD EPYC), summing to 2.7 min.", "PBEsol+U search for the lowest filling of the orbitals (28 atoms, 6 k-points, spin-polarised, light settings): 12 min on 4 vCPUs (AMD EPYC).", "HSE06 single point with band energies (28 atoms, 24 k-points, bands at 10 k-points, spin-polarised): 51 min on 32 vCPUs (AMD EPYC).", "Together these used 30 vCPU-hours."]}}